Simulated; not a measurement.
{"series": "Guests put into the same voids of amorphous Ti₃₇Al₂₇C₃₆, in which only the guest changes", "guest": "Y", "host": "amorphous Ti₃₇Al₂₇C₃₆", "what": "One extra Y atom, put in turn into each cell's roomiest void and the roomiest that lies 4.5 Å or more from that, and the lowest way that was found out of the place in which it comes to rest. That can be the site of a host atom, which it has pushed away. These are single hops, often uphill or with neighbours moving too, and not a path across the film.", "method": "Plane-wave PAW DFT in our DFT code, in neutral cells at the host's own lattice, with a Gaussian smearing of 0.1 eV and no vibrational terms. r²SCAN relaxed the atoms to about 0.025 eV/Å, and ran climbing-image elastic bands to 0.06, at the one k-point (¼, ¼, ¼) and without the program's default test that a top has only one unstable direction. Its energies are single points with a search for lower electronic states, on a shifted 2×2×2 mesh, with a smooth cutoff centred on 510 eV, and are extrapolated to no smearing. PBEsol and RPBE have the same structures, scaled to the host's volume in that functional, with no relaxation or search of their own, so a very low barrier can come out negative. They start from r²SCAN's state, or for a foreign guest from V to Ni afresh, with a moment on it.", "search": "The learned potential PET-MAD-S 1.6 let the guest fall, up to six times, to any lower state that it found within 2 Å or behind a barrier under 0.3 eV. It then pulled it in up to 16 directions until it rested in a well 2 Å or more away, and relaxed up to six of those paths. r²SCAN ran up to four of the lowest. From r²SCAN's start, another learned potential then made bands to up to 32 points around the guest, and r²SCAN ran up to three of the lowest. Where r²SCAN met a lower start, both searches proposed again from there, for up to six rounds in all. r²SCAN's lowest band from the last start that moves the guest 1.8 Å or more is given, with any that ends in a well preferred.", "definitions": "The solution energy is the cell's with the guest, less the host's and that of an atom of the guest's element. Where the host relaxed to a lower state once the guest was taken out, that state is the reference (host_settled_by_eV). The barrier is the path's top over its start, and the top over the element is the sum of those two. Any settling of the glass along the path counts in its top and end. Where the guest's resting place includes the chief moves of a still lower state, which the same cell reached once a guest was taken out in another run, that one is the reference (host_settled_in_another_run_by_eV). An element's reference is its crystal, relaxed in each functional: hexagonal close-packed Y (μB an atom: 0.7 in r²SCAN, though the real metal is no magnet). A rate is (kT/h) exp(−barrier/kT), with that prefactor assumed, for a guest that is already at the start. It ignores the hop back, and so is no rate of diffusion. Neighbours lie within 0.45 Å of the sum of the two covalent radii. Charges and volumes are Bader's, and are null where the program warned of unstable basins at or beside the guest, and for Be, whose charges proved erratic. Moments are Hirshfeld's, and in a host that is otherwise no magnet a small one on the cell alone may be an artefact. atoms_near lists those within 3.6 Å of the guest, by their x, y and z from it in Å. band is at the one k-point, and gives each image's distance of the guest from its start in Å, and its energy in eV. Of the other bands, an unfinished one was usually stopped as too high, so its top is no saddle, and one to no well ends under 0.05 eV below its top. band's_warnings are the program's own codes. estimated_change_at_a_relaxed_volume_eV comes from the pressures and the bulk modulus, and isn't included in any value.", "lab_check": "This missed its check. It rests on three loose measurements of Cu's activation energy, with a mark of 25% on average. The last probably includes the energy of solution, and our mean top over the element is 58% under it. We found no value that we could use for amorphous Ta–N, Ta–Si–N, Ti–Si–N, W–N or a carbide. In 32 scored cases in metallic glasses the same barrier was on average 53% off, and too low in all. So these single hops' barriers and rates shouldn't be taken for those of long-range diffusion. No solution energy was checked.", "known_errors": "Sites differ, so in nitrides and carbides a case's mean solution energy has a standard error of about 0.24 eV (34% of its typical size), and its mean barrier one of 0.23 eV (18%). In other hosts those are 0.16 eV (26%) and 0.18 eV (16%). A missed path leaves a barrier too high, and a missed site leaves a solution energy too high and usually its barrier too low. A settling of the glass that no run exposed counts as binding, and leaves a solution energy too low. The later rounds of the search lowered the first round's top by over 0.1 eV in 161 of 791 voids. In 5% of hops the motion across the top is chiefly the host's, so the barrier of the guest's own step may differ. In 15 cases, a search twice as hard from another seed moved 90 solution energies by a mean of 0.24 eV (31% of their mean size): 22 down and 14 up by over 0.1 eV, and at worst by 2.0. It moved 88 barriers by a mean of 0.29 eV (22% of their mean size): 22 down and 24 up by over 0.1 eV, and at worst by 2.5. It moved those 15 cases' mean barriers by a mean of 0.16 eV (12% of their mean size). Going from the one k-point to the mesh moved 1309 barriers of voids and vacancies by a mean of 0.05 eV (5% of their mean size), and a 3×3×3 mesh then moved 16 voids' barriers by a mean of 0.02 eV (1% of their mean size). VASP's r²SCAN, on the same structures, differed from 23 barriers by a mean of 0.005 eV (0.5% of their mean size). The test of a top's order left 13 voids' barriers unchanged, 12 of them in metallic glasses. Three more, in trial cells of nitrides, gave no comparison, as the repeat found a lower start. No larger cell was tried.", "the_host": {"cells": "3 periodic cells with no surface, chosen from four or five for a low energy and no strong Bragg peak, though so small a cell can be partly ordered or demixed. Learned potentials quenched them from the melt (NEP89, under 1 GPa, at about 8 and 10 K/ps; PET-MAD-S 1.6 at about 200 K/ps). The learned PET-MAD-S 1.6 annealed each briefly and kept whichever of 550 or more local disturbances, swaps of unlike atoms among them, lowered it, and r²SCAN relaxed it to about zero stress. Such a glass can still settle further, and a deposited film can be more porous, less pure or crystalline.", "atoms_in_a_cell": {"Al": 30, "C": 40, "Ti": 40}, "in_r²SCAN_without_spin": {"density_g_cm3": 3.9, "one_cell's_rough_bulk_modulus_GPa": 140, "states_at_the_Fermi_level_per_eV_and_atom": 0.38}}, "over_the_voids": {"solution_energy_eV": {"count": 6, "r²SCAN's_range": [-0.94], "r²SCAN's_standard_error": 0.36, "methods'_agreement_beyond_0.05_eV": {"on_each_member's_sign": {"agree": 4, "disagree": 2}, "on_each_pair's_order": {"agree": 14, "disagree": 1}}}, "barrier_eV": {"count": 6, "r²SCAN's_range": [0.73, 3.81], "r²SCAN's_standard_error": 0.43, "methods'_agreement_beyond_0.05_eV": {"on_each_member's_sign": {"agree": 6, "disagree": 0}, "on_each_pair's_order": {"agree": 13, "disagree": 1, "too_close_to_tell": 1}}}, "top_over_the_element_eV": {"count": 6, "r²SCAN's_range": [0.69, 2.87], "r²SCAN's_standard_error": 0.39, "methods'_agreement_beyond_0.05_eV": {"on_each_member's_sign": {"agree": 6, "disagree": 0}, "on_each_pair's_order": {"agree": 14, "disagree": 1}}}}, "voids": [{"cell": 1, "solution_energy_eV": {"r²SCAN": -0.33, "PBEsol": -0.71, "RPBE": -0.29}, "barrier_eV": {"r²SCAN": 2.01, "PBEsol": 1.89, "RPBE": 1.89}, "top_over_the_element_eV": {"r²SCAN": 1.68, "PBEsol": 1.18, "RPBE": 1.61}, "end_over_start_eV": {"r²SCAN": 1.71, "PBEsol": 1.59, "RPBE": 1.63}, "log10_of_the_hop's_rate_per_s": {"100 °C": {"r²SCAN": -14.3, "PBEsol": -12.6, "RPBE": -12.6, "spread": 1.7}, "400 °C": {"r²SCAN": -1.9, "PBEsol": -1.0, "RPBE": -1.0, "spread": 0.9}}, "in_r²SCAN": {"start's_distance_from_the_void_Å": 0.7, "at_the_start": {"neighbours": {"Al": {"count": 5, "shortest_Å": 2.87, "mean_Å": 2.93}, "C": {"count": 2, "shortest_Å": 2.46, "mean_Å": 2.67}, "Ti": {"count": 9, "shortest_Å": 2.81, "mean_Å": 3.47}}, "charge_e": null, "moment_μB": 0.0}, "host_atoms_displaced_over_1_Å_at_the_start": {"Al": 2}, "rise_in_the_cell's_pressure_on_insertion_GPa": 1.97, "estimated_change_at_a_relaxed_volume_eV": {"solution_energy": -0.11, "barrier": 0.0}, "at_the_top": {"neighbours": {"Al": {"count": 7, "shortest_Å": 2.74, "mean_Å": 2.91}, "C": {"count": 2, "shortest_Å": 2.61, "mean_Å": 2.83}, "Ti": {"count": 5, "shortest_Å": 2.83, "mean_Å": 3.37}}, "charge_e": null, "moment_μB": 0.0}, "moving_most_across_the_top": "Al, 3.0 Å from the guest", "at_the_end": {"neighbours": {"Al": {"count": 8, "shortest_Å": 2.71, "mean_Å": 2.9}, "C": {"count": 2, "shortest_Å": 2.5, "mean_Å": 2.53}, "Ti": {"count": 8, "shortest_Å": 2.76, "mean_Å": 3.62}}, "charge_e": null, "moment_μB": 0.0}, "jump_Å": 3.09, "neighbours_left_behind": 8, "other_atoms_that_moved_over_1_Å": ["Al 1.8", "Al 1.3", "Al 1.3", "Al 1.3", "Al 1.1", "C 1.1"], "band": [[0.0, 0.0], [0.3, 0.18], [0.4, 0.38], [0.6, 0.36], [0.8, 0.7], [1.1, 1.14], [1.8, 1.76], [2.4, 2.03], [2.7, 2.0], [2.9, 1.85], [3.1, 1.73]], "other_bands'_tops_eV": ["2.13", "2.34 (unfinished)", "2.70 (unfinished)"], "moved_with_spin": false, "rise_in_the_cell's_pressure_from_start_to_top_GPa": -0.04}}, {"cell": 1, "solution_energy_eV": {"r²SCAN": -0.94, "PBEsol": -1.52, "RPBE": -1.01}, "barrier_eV": {"r²SCAN": 3.81, "PBEsol": 4.38, "RPBE": 3.77}, "top_over_the_element_eV": {"r²SCAN": 2.87, "PBEsol": 2.86, "RPBE": 2.76}, "end_over_start_eV": {"r²SCAN": 0.44, "PBEsol": 0.68, "RPBE": 0.57}, "log10_of_the_hop's_rate_per_s": {"100 °C": {"r²SCAN": -38.5, "PBEsol": -46.3, "RPBE": -38.1, "spread": 8.2}, "400 °C": {"r²SCAN": -15.4, "PBEsol": -19.7, "RPBE": -15.1, "spread": 4.6}}, "host_settled_in_another_run_by_eV": {"r²SCAN": 0.23}, "in_r²SCAN": {"start's_distance_from_the_void_Å": 1.5, "at_the_start": {"neighbours": {"Al": {"count": 5, "shortest_Å": 3.29, "mean_Å": 3.35}, "C": {"count": 5, "shortest_Å": 2.58, "mean_Å": 2.61}, "Ti": {"count": 8, "shortest_Å": 3.14, "mean_Å": 3.4}}, "charge_e": null, "moment_μB": 0.0}, "host_atoms_displaced_over_1_Å_at_the_start": {"Al": 8, "C": 3, "Ti": 1}, "rise_in_the_cell's_pressure_on_insertion_GPa": 1.72, "estimated_change_at_a_relaxed_volume_eV": {"solution_energy": -0.07, "barrier": -0.27}, "at_the_top": {"neighbours": {"Al": {"count": 7, "shortest_Å": 2.68, "mean_Å": 2.99}, "C": {"count": 3, "shortest_Å": 2.39, "mean_Å": 2.55}, "Ti": {"count": 6, "shortest_Å": 2.93, "mean_Å": 3.35}}, "charge_e": null, "moment_μB": 0.0, "atoms_near": "C -0.83 -1.58 -1.59; C 0.62 1.70 1.88; C 0.02 1.50 -2.17; Al 2.35 0.80 1.01; Al -2.38 -0.09 1.35; Al 0.54 -0.46 -2.65; Ti 0.61 2.83 -0.46; Al -0.51 -2.10 1.98; Ti -2.03 -0.03 -2.22; Al 2.12 -1.72 1.29; Ti -2.31 -2.27 -0.20; Al 0.16 -3.19 -0.92; Ti 2.80 0.95 -1.78; Al 2.53 -1.77 -1.67; Ti 1.22 -0.05 3.35; C 2.71 2.37 -0.11"}, "moving_most_across_the_top": "Al, 2.7 Å from the guest", "at_the_end": {"neighbours": {"Al": {"count": 7, "shortest_Å": 2.9, "mean_Å": 3.14}, "C": {"count": 3, "shortest_Å": 2.54, "mean_Å": 2.67}, "Ti": {"count": 6, "shortest_Å": 3.12, "mean_Å": 3.45}}, "charge_e": null, "moment_μB": 0.0, "cell's_moment_μB": 0.8}, "jump_Å": 1.95, "neighbours_left_behind": 8, "other_atoms_that_moved_over_1_Å": ["Al 3.9", "Al 3.3", "Al 1.2"], "band": [[0.0, 0.0], [0.1, 0.25], [0.2, 0.63], [1.3, 2.98], [2.1, 3.82], [2.0, 2.97], [1.5, 1.63], [1.7, 1.94], [1.6, 1.89], [1.8, 1.56], [1.9, 0.27]], "moved_with_spin": false, "rise_in_the_cell's_pressure_from_start_to_top_GPa": 1.81}}, {"cell": 2, "took_the_site_of_a_host_atom": "Al", "solution_energy_eV": {"r²SCAN": -0.07, "RPBE": 0.09}, "barrier_eV": {"r²SCAN": 1.57, "PBEsol": 1.14, "RPBE": 1.43}, "top_over_the_element_eV": {"r²SCAN": 1.5, "RPBE": 1.52}, "end_over_start_eV": {"r²SCAN": 1.1, "PBEsol": 0.79, "RPBE": 0.91}, "log10_of_the_hop's_rate_per_s": {"100 °C": {"r²SCAN": -8.3, "PBEsol": -2.6, "RPBE": -6.4, "spread": 5.7}, "400 °C": {"r²SCAN": 1.4, "PBEsol": 4.6, "RPBE": 2.4, "spread": 3.2}}, "in_r²SCAN": {"start's_distance_from_the_void_Å": 1.9, "at_the_start": {"neighbours": {"Al": {"count": 8, "shortest_Å": 2.82, "mean_Å": 3.06}, "C": {"count": 1, "shortest_Å": 2.4, "mean_Å": 2.4}, "Ti": {"count": 7, "shortest_Å": 3.02, "mean_Å": 3.48}}, "charge_e": null, "moment_μB": 0.0, "atoms_near": "C -1.94 1.34 0.43; Al -0.85 -2.68 -0.26; Al 0.70 -0.06 2.84; Al 0.57 -1.35 -2.55; Ti 2.19 2.00 0.55; Al 1.09 1.84 -2.14; Al -0.92 2.05 2.07; Al 1.67 -2.26 1.45; Ti -2.99 -0.75 0.76; Al -0.92 0.39 -3.05; Al -0.85 -2.04 2.49; Ti -0.99 3.15 -0.69; Ti -2.98 1.25 -1.42; Al 1.84 -2.87 -1.09"}, "host_atoms_displaced_over_1_Å_at_the_start": {"Al": 2}, "rise_in_the_cell's_pressure_on_insertion_GPa": 2.58, "estimated_change_at_a_relaxed_volume_eV": {"solution_energy": -0.22, "barrier": 0.1}, "at_the_top": {"neighbours": {"Al": {"count": 8, "shortest_Å": 2.79, "mean_Å": 3.04}, "C": {"count": 1, "shortest_Å": 3.02, "mean_Å": 3.02}, "Ti": {"count": 5, "shortest_Å": 2.81, "mean_Å": 3.36}}, "charge_e": null, "moment_μB": 0.0}, "moving_most_across_the_top": "Al, 2.9 Å from the guest", "at_the_end": {"neighbours": {"Al": {"count": 12, "shortest_Å": 2.72, "mean_Å": 3.07}, "Ti": {"count": 2, "shortest_Å": 3.13, "mean_Å": 3.22}}, "charge_e": null, "moment_μB": 0.0}, "jump_Å": 2.86, "neighbours_left_behind": 10, "other_atoms_that_moved_over_1_Å": ["Al 2.9", "Al 2.6", "Al 1.6", "Al 1.4"], "band": [[0.0, 0.0], [0.1, 0.28], [0.2, 0.74], [0.5, 1.43], [0.8, 1.39], [1.2, 1.66], [1.7, 1.58], [2.1, 1.52], [2.3, 1.6], [2.5, 1.57], [2.9, 0.98]], "other_bands'_tops_eV": ["2.09 (unfinished)", "2.53 (unfinished)", "3.33 (unfinished)"], "moved_with_spin": false, "rise_in_the_cell's_pressure_from_start_to_top_GPa": -0.73}}, {"cell": 2, "doubts": ["Some of these results are doubtful; see the notes after them."], "solution_energy_eV": {"r²SCAN": 0.01, "PBEsol": -0.31, "RPBE": 0.17}, "barrier_eV": {"r²SCAN": 0.73, "PBEsol": 0.77, "RPBE": 0.74}, "top_over_the_element_eV": {"r²SCAN": 0.74, "PBEsol": 0.47, "RPBE": 0.91}, "end_over_start_eV": {"r²SCAN": 0.08, "RPBE": 0.15}, "log10_of_the_hop's_rate_per_s": {"100 °C": {"r²SCAN": 3.0, "PBEsol": 2.4, "RPBE": 2.9, "spread": 0.6}, "400 °C": {"r²SCAN": 7.7, "PBEsol": 7.3, "RPBE": 7.6, "spread": 0.4}}, "in_r²SCAN": {"start's_distance_from_the_void_Å": 3.4, "at_the_start": {"neighbours": {"Al": {"count": 8, "shortest_Å": 2.88, "mean_Å": 3.09}, "C": {"count": 1, "shortest_Å": 2.43, "mean_Å": 2.43}, "Ti": {"count": 3, "shortest_Å": 3.4, "mean_Å": 3.48}}, "charge_e": null, "moment_μB": 0.0}, "host_atoms_displaced_over_1_Å_at_the_start": {"Al": 6, "C": 1}, "rise_in_the_cell's_pressure_on_insertion_GPa": 1.96, "estimated_change_at_a_relaxed_volume_eV": {"solution_energy": -0.13, "barrier": 0.06}, "at_the_top": {"neighbours": {"Al": {"count": 8, "shortest_Å": 2.78, "mean_Å": 3.09}, "C": {"count": 2, "shortest_Å": 2.68, "mean_Å": 2.8}, "Ti": {"count": 2, "shortest_Å": 2.84, "mean_Å": 3.07}}, "charge_e": null, "moment_μB": 0.0}, "moving_most_across_the_top": "Al, 2.8 Å from the guest", "at_the_end": {"neighbours": {"Al": {"count": 11, "shortest_Å": 2.8, "mean_Å": 3.05}, "Ti": {"count": 3, "shortest_Å": 3.46, "mean_Å": 3.62}}, "charge_e": null, "moment_μB": 0.0}, "jump_Å": 3.52, "neighbours_left_behind": 10, "other_atoms_that_moved_over_1_Å": ["Al 2.8", "Al 2.6", "Al 1.3", "Al 1.1"], "band": [[0.0, 0.0], [0.1, 0.15], [0.7, 0.54], [1.4, 0.79], [1.6, 0.41], [1.9, -0.2], [2.3, -1.13], [1.8, 0.03], [1.9, 0.67], [2.6, 0.67], [3.5, 0.08]], "band's_warnings": ["neb_end_point"], "other_bands'_tops_eV": ["1.23", "1.52 (unfinished)", "2.66 (unfinished)", "2.72 (unfinished)"], "moved_with_spin": false, "rise_in_the_cell's_pressure_from_start_to_top_GPa": -0.52}, "notes_on_the_results": {"doubts": ["Between its ends the band dips 1.1 eV below both, so the barrier isn't that of leaving the lowest state on the way."]}}, {"cell": 3, "took_the_site_of_a_host_atom": "Al", "solution_energy_eV": {"r²SCAN": -0.82, "PBEsol": -1.04, "RPBE": -0.7}, "barrier_eV": {"r²SCAN": 1.51, "PBEsol": 1.41}, "top_over_the_element_eV": {"r²SCAN": 0.69, "PBEsol": 0.37, "RPBE": 0.54}, "end_over_start_eV": {"r²SCAN": 1.05, "PBEsol": 1.04, "RPBE": 0.85}, "log10_of_the_hop's_rate_per_s": {"100 °C": {"r²SCAN": -7.5, "PBEsol": -6.1, "RPBE": -3.8, "spread": 3.7}, "400 °C": {"r²SCAN": 1.9, "PBEsol": 2.6, "RPBE": 3.9, "spread": 2.0}}, "in_r²SCAN": {"start's_distance_from_the_void_Å": 1.7, "at_the_start": {"neighbours": {"Al": {"count": 6, "shortest_Å": 3.07, "mean_Å": 3.25}, "C": {"count": 4, "shortest_Å": 2.44, "mean_Å": 2.54}, "Ti": {"count": 9, "shortest_Å": 3.08, "mean_Å": 3.45}}, "charge_e": null, "moment_μB": 0.0}, "host_atoms_displaced_over_1_Å_at_the_start": {"Al": 1}, "rise_in_the_cell's_pressure_on_insertion_GPa": 1.7, "estimated_change_at_a_relaxed_volume_eV": {"solution_energy": -0.09, "barrier": -0.14}, "at_the_top": {"neighbours": {"Al": {"count": 5, "shortest_Å": 2.71, "mean_Å": 2.93}, "C": {"count": 4, "shortest_Å": 2.38, "mean_Å": 2.57}, "Ti": {"count": 7, "shortest_Å": 3.04, "mean_Å": 3.37}}, "charge_e": null, "moment_μB": 0.0}, "moving_most_across_the_top": "Al, 2.7 Å from the guest", "at_the_end": {"neighbours": {"Al": {"count": 6, "shortest_Å": 2.75, "mean_Å": 3.04}, "C": {"count": 4, "shortest_Å": 2.42, "mean_Å": 2.55}, "Ti": {"count": 6, "shortest_Å": 2.95, "mean_Å": 3.31}}, "charge_e": null, "moment_μB": 0.0}, "jump_Å": 2.14, "neighbours_left_behind": 8, "other_atoms_that_moved_over_1_Å": ["Al 2.5", "Al 1.6", "Al 1.2", "C 1.0"], "band": [[0.0, 0.0], [0.2, 0.16], [0.2, 0.27], [0.4, 0.49], [0.9, 0.75], [1.2, 0.95], [1.4, 1.17], [1.7], [2.0, 1.09], [2.1, 0.84], [2.1, 0.92]], "band's_warnings": ["neb_end_point"], "other_bands'_tops_eV": ["1.33", "1.61", "1.66", "2.41 (unfinished)"], "moved_with_spin": false, "rise_in_the_cell's_pressure_from_start_to_top_GPa": 1.04}}, {"cell": 3, "took_the_site_of_a_host_atom": "Al", "doubts": ["Some of these results are doubtful; see the notes after them."], "barrier_eV": {"PBEsol": 1.13, "RPBE": 1.12}, "end_over_start_eV": {"PBEsol": 0.73, "RPBE": 0.54}, "log10_of_the_hop's_rate_per_s": {"100 °C": {"r²SCAN": -3.9, "PBEsol": -2.4, "RPBE": -2.2, "spread": 1.7}, "400 °C": {"r²SCAN": 3.9, "PBEsol": 4.7, "RPBE": 4.8, "spread": 0.9}}, "in_r²SCAN": {"start's_distance_from_the_void_Å": 2.0, "at_the_start": {"neighbours": {"Al": {"count": 5, "shortest_Å": 2.83, "mean_Å": 2.9}, "C": {"count": 2, "shortest_Å": 2.29, "mean_Å": 2.37}, "Ti": {"count": 9, "shortest_Å": 3.02, "mean_Å": 3.34}}, "charge_e": null, "moment_μB": 0.0}, "host_atoms_displaced_over_1_Å_at_the_start": {"Al": 2, "Ti": 1}, "rise_in_the_cell's_pressure_on_insertion_GPa": 1.86, "estimated_change_at_a_relaxed_volume_eV": {"solution_energy": -0.1, "barrier": -0.14}, "at_the_top": {"neighbours": {"Al": {"count": 5, "shortest_Å": 2.75, "mean_Å": 2.88}, "C": {"count": 3, "shortest_Å": 2.47, "mean_Å": 2.69}, "Ti": {"count": 7, "shortest_Å": 2.79, "mean_Å": 3.17}}, "charge_e": null, "moment_μB": 0.0}, "moving_most_across_the_top": "C, 5.0 Å from the guest", "at_the_end": {"neighbours": {"Al": {"count": 9, "shortest_Å": 2.77, "mean_Å": 3.07}, "C": {"count": 1, "shortest_Å": 2.74, "mean_Å": 2.74}, "Ti": {"count": 5, "shortest_Å": 2.85, "mean_Å": 3.1}}, "charge_e": null, "moment_μB": 0.0}, "jump_Å": 3.16, "neighbours_left_behind": 9, "other_atoms_that_moved_over_1_Å": ["Al 3.1", "Al 2.9", "Ti 1.2", "Al 1.1", "Al 1.0"], "band": [[0.0, 0.0], [0.4, 0.32], [1.0], [1.1, 0.59], [1.2, 0.64], [2.1, 0.17], [2.4, -0.66], [2.9, -0.47], [2.8, 0.32], [2.9, 0.61], [3.2, 0.43]], "band's_warnings": ["neb_end_point"], "other_bands'_tops_eV": ["1.59", "2.45 (unfinished)"], "moved_with_spin": false, "rise_in_the_cell's_pressure_from_start_to_top_GPa": 0.99}, "notes_on_the_results": {"doubts": ["Between its ends the band dips 0.7 eV below both, so the barrier isn't that of leaving the lowest state on the way."]}}], "run_times": ["a search for paths on the learned potential PET-MAD-S 1.6 (111 atoms): 3,735 s on 16 vCPUs (Intel Xeon).", "r²SCAN relaxations and elastic bands in our DFT code, for a guest in a void, 12 runs (111 atoms): 23 to 83 s each on one H100.", "searches for saddles and their ends with a learned potential, and not DFT, 6 runs (111 atoms): 7 to 165 s each on one shared H100.", "searches for lower electronic states, and single points in r²SCAN, PBEsol and RPBE, in our DFT code, 6 runs (111 atoms): 69 to 108 s each on one H100.", "a search for paths on the learned potential PET-MAD-S 1.6 (111 atoms): 1,769 s on 4 vCPUs (AMD EPYC).", "r²SCAN relaxation of an element's crystal in our DFT code (2 atoms): 22 s on 8 vCPUs (AMD EPYC).", "PBEsol relaxation of an element's crystal in our DFT code (2 atoms): 14 s on 8 vCPUs (AMD EPYC).", "RPBE relaxation of an element's crystal in our DFT code (2 atoms): 13 s on 8 vCPUs (AMD EPYC).", "searches for lower electronic states, and single points in r²SCAN, PBEsol and RPBE, in our DFT code, 3 runs (110 atoms): 23 to 27 s each on one H200."]}